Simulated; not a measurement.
{"formula": "Ba3P4O13", "space_group": "P-1", "property": "lattice thermal conductivity", "of": {"temperature_K": 600}, "method": {"name": "the phonons' Boltzmann equation with three-phonon, four-phonon and isotope scattering, and wave-like tunnelling between branches, on forces from r²SCAN", "program": "The DFT code, phono3py 4.13 and FourPhonon 1.3, with our own scripts for the force constants", "known_error": "In our tests near 300 K, some in PBEsol, crystals that were too anharmonic for this method or had imaginary modes came out at 0.3 to 4 times the measured value."}, "notes": ["An element's sites are numbered in the order in which the structure lists them.", "Wavevectors q are in the reciprocal axes of the conventional cell.", "The remaining notes are on the crystal's structure and ground state.", "The gap in r²SCAN is typically 20 to 30% too narrow, by our tests."], "caution": "Some of these results are doubtful; see the notes after them.", "values": {"conductivity_W_per_m_K": null}, "structure": {"cell": {"a": 7.592, "b": 8.655, "c": 10.611, "alpha": 108.08, "beta": 104.58, "gamma": 102.47}, "sites": [["Ba", "1a", 0, 0, 0], ["Ba", "1f", 0.5, 0, 0.5], ["Ba", "2i", 0.1327, 0.221, 0.7287], ["Ba", "2i", 0.3492, 0.7695, 0.7707], ["P", "2i", 0.1626, 0.5413, 0.366], ["P", "2i", 0.1741, 0.2047, 0.3641], ["P", "2i", 0.3418, 0.8191, 0.1453], ["P", "2i", 0.3481, 0.4802, 0.1355], ["O", "2i", 0.0314, 0.8847, 0.7408], ["O", "2i", 0.0383, 0.5155, 0.7338], ["O", "2i", 0.1925, 0.4091, 0.439], ["O", "2i", 0.2021, 0.8363, 0.224], ["O", "2i", 0.2051, 0.1439, 0.4851], ["O", "2i", 0.2153, 0.3074, 0.0318], ["O", "2i", 0.2303, 0.715, 0.483], ["O", "2i", 0.3011, 0.6136, 0.0688], ["O", "2i", 0.3112, 0.5418, 0.283], ["O", "2i", 0.3114, 0.8841, 0.0267], ["O", "2i", 0.3245, 0.2027, 0.2947], ["O", "2i", 0.4421, 0.4983, 0.8221], ["O", "2i", 0.4489, 0.1035, 0.7558]], "relaxed_in": "r²SCAN", "starting_structure": "a measured one from the Crystallography Open Database"}, "ground_state": {"method": "r²SCAN", "program": "dft", "energy_above_hull_meV_per_atom": 1, "magnetic_order": "none"}, "notes_on_the_results": {"notes": ["The conductivity isn't settled, since the calculation gives its phonons a mean width of 12.7% of their frequencies, which is too wide for the method, whose limit is 8%. That width may be the method's error, since the crystal has stiff bonds, with phonons up to 1258 cm⁻¹, and where such bonds swing, as in a molecular ion, this method can overstate four-phonon scattering. Without four-phonon scattering, whose calculated rates are unsure once they are so high, the mean width would be 5.6%. The fitted force constants give no imaginary phonon.", "The solution itself came to 0.66 W/(m K), as a mean over directions. That and the figures below may be far off, and count as no values. In our tests, crystals that were too anharmonic mostly came out at 0.4 to 0.9 times their measured conductivities, but CuI at 4 times. The force constants were fitted to the forces in 142 randomly displaced supercells, with Born charges found by perturbation theory with r²SCAN.", "By direction, the solution came to 0.61 W/(m K) along a, 0.76 along b and 0.66 along c, and its principal values are 0.58, 0.63 and 0.77. The lowest lies 31° from the normal to b and c.", "The heat capacity is 2.36 MJ/(m³ K). In displacements as large as classical thermal motion's, the cubic forces are 19% of the harmonic ones. The strongest bonds set that figure, which says little of a loosely held atom. Over all the modes, most of which carry little heat, the phonons' widths are on average 12.7% of their frequencies, and would be 5.6% without four-phonon scattering. Four-phonon collisions make 45% of the scattering of those that carry the heat.", "Half of the heat is carried by phonons below 58 cm⁻¹, and nine tenths below 556, in a spectrum that reaches 1258 and whose widest gap runs from 771 to 894. Half is carried by free paths of over 0.91 nm, in modes that hold 1.6% of the heat capacity. Half is carried by phonons that are faster than 1.7 km/s, and half by those that live longer than 0.66 ps. These medians follow whichever modes still carry the heat, so more scattering can raise them.", "By frequency, in steps of 200 cm⁻¹ from zero, the shares of the heat are 73, 6, 12, 1, 2 and 5%, with 2% above 1200. By branch, counted from the lowest at each wavevector, the first 6 carry 20, 13, 7, 5, 3 and 2%, and the other 114 together 49%.", "These are the 8 modes with the largest shares of the heat on this mesh of 125 wavevectors, each with its number of equivalent wavevectors, its frequency, speed and lifetime, and their joint share: branch 1 at q = (0, 1/5, 0), ×2, 15 cm⁻¹, 2.6 km/s, 6.2 ps, 5.0%; branch 1 at q = (0, 0, 1/5), ×2, 13 cm⁻¹, 2.0 km/s, 11 ps, 4.3%; branch 3 at q = (0, 0, 1/5), ×2, 31 cm⁻¹, 4.2 km/s, 1.5 ps, 2.6%; branch 2 at q = (0, 1/5, −1/5), ×2, 25 cm⁻¹, 3.5 km/s, 1.7 ps, 2.5%; branch 1 at q = (0, 1/5, −1/5), ×2, 22 cm⁻¹, 2.5 km/s, 3.3 ps, 2.5%; branch 2 at q = (0, 0, 1/5), ×2, 16 cm⁻¹, 2.5 km/s, 3.7 ps, 2.4%; branch 2 at q = (1/5, 0, 0), ×2, 27 cm⁻¹, 2.8 km/s, 2.0 ps, 2.2%; branch 4 at q = (0, 1/5, 0), ×2, 41 cm⁻¹, 4.4 km/s, 0.74 ps, 1.6%. The modes nearest Γ also stand for the longer waves that the mesh misses, so their shares, and those of the lowest frequencies, depend on the mesh. The four-phonon rates are sampled at random, so the lifetime and share of a mode that is scattered mostly that way can be far off.", "It would be 31% higher without four-phonon scattering, the same with one isotope of each element, and the same by relaxation times, which treat every collision as resisting the flow. Tunnelling between modes gives 75% of it, or 0.50 W/(m K), which is left out of the shares of the heat above. Our own correction for the longest sound waves, which phono3py's mesh samples poorly, gives 3% of the conductivity. In grains of 100 nm, whose walls scatter every phonon, it is 0.65 W/(m K), or 98% as much. That includes 0.50 W/(m K) of tunnelling, which was calculated again with the walls' scattering added to the modes' widths. Of the heat in those grains, tunnelling aside, half is carried below 61 cm⁻¹ and nine tenths below 560, and the lowest three branches carry 39%. With tunnelling, the conductivity within such a grain is 0.61 W/(m K) along a, 0.75 along b and 0.65 along c. Tunnelling isn't calculated again for the mean values without four-phonon scattering and with one isotope of each element, but is held at 0.50 W/(m K).", "By the fitted force constants, the lowest optical mode at Γ is 32 cm⁻¹, with 52% of its kinetic energy on Ba (27% on Ba1 and 18% on Ba2) and 44% on O (13% on O11); and the lowest mode of the waves that double the cell, at q = (0, 0, 1/2), is 28 cm⁻¹, moving the atoms mostly along b, with 69% of its kinetic energy on Ba (29% on Ba2 and 23% on Ba3), 20% on O and 10% on P. Under 40 cm⁻¹ the fit can be off by tens of cm⁻¹, and can hide a weak instability. A mode can be low because its atoms are heavy, so these shares needn't show which atom is held most loosely.", "At 600 K its phonons are strongly damped. Heat then also shifts their frequencies, which is left out, and can change the value by a third or more. The widths and the four-phonon share may be too high, and the conductivity too low, since the crystal has stiff bonds, with phonons up to 1258 cm⁻¹, and where such bonds swing, as in a molecular ion, this method can overstate four-phonon scattering.", "A separate calculation of its harmonic spectrum, by frozen waves, found no imaginary mode at its own wavevectors."]}, "run_times": {"this_property": ["Drawing of randomly displaced supercells: 11 s on 4 vCPUs (Intel Xeon).", "r²SCAN single point, 146 runs: from 10 s (200 atoms, 1 k-point) to 87 s (200 atoms, 4 k-points) on 16 vCPUs, summing to 61 min.", "r²SCAN DFPT permittivity and Born charges with their ground state (40 atoms, 18 k-points, further k-points of its own for the field's response): 61 s on 16 vCPUs (AMD EPYC).", "phono3py and FourPhonon, phonon Boltzmann transport with three-phonon scattering and randomly sampled four-phonon processes, after a fit of force constants to given forces (40 atoms, 125 three-phonon q-points): 60 min on 16 vCPUs (Intel Xeon).", "Together these used 33 vCPU-hours."]}}